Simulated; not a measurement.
{"formula": "Ce3AgGeS7", "space_group": "P6_3", "property": "magnetic ground state among collinear orders", "method": {"name": "r²SCAN", "program": "dft", "known_error": "On compounds of Ce, Yb and the actinides in our tests, it told rightly whether a magnet has a net moment or is an antiferromagnet in 29 of 41, and gave moments to 30 of 43 that have no magnetic order."}, "notes": ["The moments are spins alone, and a site's is that within a sphere whose radius is about 0.4 of its atom's shortest bond.", "r²SCAN leaves the 4f electron of trivalent Ce at the Fermi level, which can make an insulator a metal. A partly filled 4f shell has several states in r²SCAN, and a calculation can end in one that is up to 0.1 eV per atom above the lowest.", "The moment on Ce is the spin alone, without the orbital moment, which opposes the spin and is usually larger."], "caution": "Some of these results are doubtful; see the notes after them.", "values": {"magnetic_order": "ferromagnetic", "kind_of_order_is_decided_in_this_method": false, "net_moment_μB_per_formula_unit": 3.0, "magnetisation_T": 0.13, "site_moments_μB": {"Ce": 0.99}, "list_of_orders": [{"order": "spins opposed in 2/3 of the Ce–Ce pairs at 4.40 Å, 1/3 at 5.63 Å and 2/3 at 5.69 Å", "energy_meV_per_magnetic_atom": -2.5}, {"order": "spins opposed in 1/3 of the Ce–Ce pairs at 4.40 Å, 1/3 at 5.63 Å and 1/3 at 5.69 Å", "energy_meV_per_magnetic_atom": -1.9}, {"order": "spins opposed in 1/3 of the Ce–Ce pairs at 4.40 Å, all at 5.63 Å and 2/3 at 5.69 Å", "energy_meV_per_magnetic_atom": -1.8}, {"order": "spins opposed in 1/3 of the Ce–Ce pairs at 4.40 Å, 2/3 at 5.63 Å and 2/3 at 5.69 Å", "energy_meV_per_magnetic_atom": -1.2}, {"order": "parallel spins", "energy_meV_per_magnetic_atom": 0}]}, "structure": {"cell": {"a": 10.391, "c": 5.852}, "sites": [["Ag", "2a", 0, 0, 0], ["Ce", "6c", 0.1265, 0.3595, 0.4456], ["Ge", "2b", "1/3", "2/3", 0.8602], ["S", "2b", "1/3", "2/3", 0.2341], ["S", "6c", 0.0935, 0.2665, 0.9643], ["S", "6c", 0.1089, 0.587, 0.7086]], "relaxed_in": "r²SCAN", "starting_structure": "a calculated one from the Materials Project"}, "ground_state": {"method": "r²SCAN", "program": "dft", "energy_above_hull_meV_per_atom": 0}, "notes_on_the_results": {"notes": ["By their coarse meshes of k-points, the list's energies can be several meV off.", "The magnetic order is undecided, since the lowest states are too close to rank with confidence. One of them has a net moment of 1.0 μB per formula unit, and the values are for another. The pairs that S bridges at over 140° are Ce–S–Ce at 5.69 Å (149°) and 5.85 Å (148°).", "This is the lowest state found from 14 collinear starts. The list's distances and energies, per Ce, are from rougher runs with fewer k-points, on the structure relaxed from parallel spins. With the full k-points, and relaxed only where that promised a gain, the best other state lies 1.8 meV per Ce higher. The list leaves out further states, from −1.1 up.", "Beside the open 4f shell of trivalent Ce, the gap in r²SCAN usually opens at the 4f levels, and one of this size was typically a third of HSE06's in our tests."]}}